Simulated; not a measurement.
{"formula": "Pt3GeBi2", "space_group": "Cmcm", "property": "Bader charges", "method": {"name": "r²SCAN, with Bader's analysis of the density", "program": "our DFT code", "known_error": "In our tests on over 100 crystals, our DFT code's and VASP's mean charges of an element differed by 0.01 e in the median, and by about 0.3 e at most, in perchlorates, where our DFT code's match a calculation with all the electrons."}, "notes": ["A Bader charge is not an oxidation state: in a salt it's usually smaller, and in an alloy it also counts how the atoms share the space.", "Our own script averages the atoms' charges, and gives any maximum of the density on a bond between two like atoms of a non-metal or metalloid to those atoms.", "Electrons between the atoms, as in an electride, count as an atom's unless the density has a maximum there.", "The values leave out spin–orbit coupling."], "values": {"mean_charges_e": {"Pt": -0.66, "Ge": 0.65, "Bi": 0.67}, "mean_basin_volumes_Å3": {"Pt": 21.2, "Ge": 14.5, "Bi": 23.3}}, "structure": {"cell": {"a": 12.086, "b": 7.397, "c": 5.584}, "sites": [["Pt", "4a", 0, 0, 0], ["Pt", "8e", 0.3733, 0, 0], ["Ge", "4c", 0, 0.3001, 0.25], ["Bi", "8g", 0.178, 0.8315, 0.25]], "relaxed_in": "r²SCAN", "starting_structure": "a calculated one from the Alexandria database"}, "ground_state": {"method": "r²SCAN", "program": "our DFT code", "energy_above_hull_meV_per_atom": 44, "magnetic_order": "none"}, "run_times": {"this_property": ["Our DFT code, r²SCAN single point with Bader charges (12 atoms, 360 k-points): 18 s on 16 vCPUs (AMD EPYC)."]}}